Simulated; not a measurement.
{"formula": "ScTi2AuN", "space_group": "P4/mmm", "property": "relaxed structure and formation energy", "method": {"name": "r²SCAN", "program": "our DFT code", "known_error": "On compounds other than oxides and halides in our tests, it missed measured formation enthalpies by 0.06 eV per atom and volumes by 1.6% on average. Its competing phases and elements may have used any of our builds. Put on one zero, their energies agreed within 0.13 meV per atom in nine of ten, but about one magnetic run in fifty ended in another state."}, "notes": ["A learned potential took the relaxation's first steps, and DFT finished it. No distortion of lower symmetry was looked for, except any that an order of spins or orbitals brings, so the crystal may be unstable against one.", "The values with spin–orbit coupling rest on a further run, with no atom moved and the spins started along c. All the others leave it out. In our tests on six compounds, our DFT code and VASP differed by 0.01 eV per atom on average in the coupling's effect on the formation energy.", "The hull is built from a list of measured and predicted phases of these elements, in the same method. Most of those were relaxed by a learned potential and then loosely by DFT, which in a few left the potential's cell as it was.", "In our tests the cohesive energies of 22 transition metals missed by 0.4 eV per atom on average, and a compound carries its elements' errors in proportion.", "The states at the Fermi level are averaged over about 0.1 eV.", "The formation energy is relative to hcp Sc (ferromagnetic in r²SCAN, unlike the real metal; the moments lower that metal by about 40 meV per Sc atom), ω-Ti (lower in r²SCAN than its usual form), fcc Au and N₂ molecules.", "Our list of phases has no other structure of this formula, so none was compared."], "caution": "Some of these results are doubtful; see the notes after them.", "values": {"formation_energy_eV_per_atom": -1.184, "energy_above_hull_meV_per_atom": 35, "cohesive_energy_eV_per_atom": 5.51, "band_gap_eV": 0.0, "states_at_fermi_level_per_eV_per_atom": 0.28, "unenhanced_sommerfeld_coefficient_mJ_per_K2_per_mol_of_atoms": 0.67, "density_g_per_cm3": 7.88, "volume_Å3_per_atom": 14.83, "magnetic_order": "antiferromagnetic", "kind_of_order_is_decided_in_this_method": false, "net_moment_μB_per_formula_unit": 0.0, "formation_energy_with_spin_orbit_eV_per_atom": -1.205, "band_gap_with_spin_orbit_eV": 0.0, "states_at_fermi_level_with_spin_orbit_per_eV_per_atom": 0.3, "dimensions_of_bonding": 3, "is_polar": false, "nearest_neighbours_Å": {"Ti–N": 2.06, "Sc–N": 2.18, "Sc–Au": 2.92}, "neighbours": {"Sc": "2 N at 2.18 Å (180° apart), 4 Au at 2.92 Å and 8 Ti at 3.00 Å", "Ti": "2 N at 2.06 Å (180° apart), 4 Ti at 2.92 Å, 4 Sc at 3.00 Å and 4 Au at 3.00 Å", "Au": "4 Sc at 2.92 Å and 8 Ti at 3.00 Å [cuboctahedron]", "N": "4 Ti at 2.06 Å and 2 Sc at 2.18 Å [NTi₄Sc₂ octahedron]"}, "lowest_mixture_of_other_formulas": [{"formula": "Ti2N", "space_group": "P4_2/mnm", "share_of_atoms": 0.6, "formation_energy_eV_per_atom": -1.458, "structure_is_from": "the Materials Project"}, {"formula": "ScAu", "space_group": "Cmcm", "share_of_atoms": 0.4, "formation_energy_eV_per_atom": -0.86, "structure_is_by_analogy": true}], "energy_above_that_mixture_meV_per_atom": 35}, "structure": {"cell": {"a": 4.127, "c": 4.353}, "sites": [["Sc", "1a", 0, 0, 0], ["Ti", "2e", 0, 0.5, 0.5], ["Au", "1c", 0.5, 0.5, 0], ["N", "1b", 0, 0, 0.5]], "relaxed_in": "r²SCAN", "before_relaxation": {"source": "a calculated one from the Alexandria database", "space_group": "P4/mmm", "cell": {"a": 4.149, "c": 4.38}, "sites": [["Sc", "1a", 0, 0, 0], ["Ti", "2e", 0, 0.5, 0.5], ["Au", "1c", 0.5, 0.5, 0], ["N", "1b", 0, 0, 0.5]]}}, "notes_on_the_results": {"notes": ["The ScAu in the mixture lies 5 meV per atom below a measured form, which is in space group Pm-3m (COD 1510291).", "The magnetic order is undecided, since the lowest states are too close to rank with confidence. Only some starts reach its moments, and DFT often gives such a metal moments that the real one lacks, so this one's may not be real.", "In its magnetic order, a distortion strains the crystal by up to 0.4%, which is averaged out in the structure that is given.", "Its electrons could fill whole bands, but these overlap the next by at least 1.02 eV."]}, "run_times": {"relaxation_and_ground_state": ["The learned potential PET-MAD, first guess at the structure, which DFT may not use (5 atoms): 11 s on 4 vCPUs (AMD EPYC).", "Our DFT code, r²SCAN single point, 12 runs: from 6 s (5 atoms, 432 k-points, light settings) to 21 s (10 atoms, 216 k-points, spin-polarised, light settings) on 4 vCPUs (AMD EPYC), summing to 2.5 min.", "Our DFT code, r²SCAN relaxation (5 atoms, 490 k-points, 5 steps): 14 s on 4 vCPUs (AMD EPYC).", "Our DFT code, r²SCAN relaxation, 3 runs (10 atoms, spin-polarised): from 17 s (250 k-points, 3 steps) to 23 s (576 k-points, 4 steps) on 16 vCPUs (AMD EPYC), summing to 61 s.", "Our DFT code, r²SCAN single point with band energies (10 atoms, 576 k-points, bands at 266 k-points, spin-polarised): 25 s on 16 vCPUs (AMD EPYC).", "Our DFT code, r²SCAN single point with density of states (10 atoms, 128 k-points, 1,024-point k-mesh for the density of states, spin-polarised): 11 s on 16 vCPUs (AMD EPYC).", "Our DFT code, r²SCAN+SOC single point with density of states (10 atoms, 128 k-points, 1,024-point k-mesh for the density of states): 37 s on 16 vCPUs (AMD EPYC).", "Together these used 47 vCPU-minutes."]}}